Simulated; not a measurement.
{"formula": "SrGe2Br6", "space_group": "P2_1/c", "property": "band gap", "method": {"name": "HSE06, without phonons or spin–orbit coupling, but for the values that name the coupling", "program": "dft", "known_error": "In our tests on 31 oxides and halides of Zn, Cd, Ga, In, Ge, Sn or Sb, HSE06's gap was nearly always narrower than the measured one, by 0.55 eV on average."}, "notes": ["HSE06's band edges were sought on its k-mesh, at points where the ground state's bands lie at or near their edges, and where its own levels pointed to a narrower gap. So a place that symmetry doesn't fix is usually taken from those bands, and is only rough.", "If this is a halide perovskite, its gap with the coupling is far too narrow: in our tests by 0.5 eV with germanium, and in static cubic cells by 1.1 to 2.1 with tin and 1.5 with lead.", "Coordinates of k are in the reciprocal axes of the conventional cell."], "values": {"band_gap_eV": 3.64, "gap_type": "indirect", "valence_top_at": "Γ", "conduction_bottom_at": "near k = (0.47, 0, −0.57)", "least_direct_gap_eV": 3.79, "least_direct_gap_at": "Γ", "band_gap_with_spin_orbit_eV": 3.6}, "structure": {"cell": {"a": 7.485, "b": 6.477, "c": 14.272, "beta": 119.96}, "sites": [["Sr", "2a", 0, 0, 0], ["Ge", "4e", 0.3312, 0.0393, 0.8304], ["Br", "4e", 0.0617, 0.268, 0.8422], ["Br", "4e", 0.3345, 0.2366, 0.6741], ["Br", "4e", 0.365, 0.7456, 0.5211]], "relaxed_in": "r²SCAN+rVV10", "starting_structure": "a calculated one from the Alexandria database"}, "ground_state": {"method": "r²SCAN+rVV10", "program": "dft", "energy_above_hull_meV_per_atom": 39, "band_gap_eV": 3.13, "magnetic_order": "none"}, "notes_on_the_results": {"notes": ["The gap with spin–orbit coupling is HSE06's, less the 0.04 eV that the coupling takes from the gap in r²SCAN on this structure."]}, "run_times": {"this_property": ["HSE06 single point with band energies (18 atoms, 12 k-points, bands at 7 k-points): 37 s on 16 vCPUs (Intel Xeon).", "r²SCAN single point (18 atoms, 18 k-points): 18 s on 4 vCPUs (Intel Xeon).", "r²SCAN single point (18 atoms, 80 k-points): 9 s on 16 vCPUs (Intel Xeon).", "r²SCAN single point with band energies, 5 runs (18 atoms, 18 k-points): from 8 s (bands at 15 k-points) to 13 s (bands at 25 k-points) on 16 vCPUs (Intel Xeon), summing to 52 s.", "r²SCAN+SOC single point with band energies (18 atoms, 18 k-points, with a search for the band edges over many further k-points): 29 s on 16 vCPUs (Intel Xeon).", "Together these used 35 vCPU-minutes.", "Of these, the runs added for a study of the band edges with spin–orbit coupling (methods run: r²SCAN, r²SCAN+SOC) used 25 vCPU-minutes.", "A calculation may also rest on runs that weren't added for it."]}}